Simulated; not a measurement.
{"formula": "Li4UO5", "space_group": "I4/m", "property": "point defect", "of": {"defect": "Zn on Li's site"}, "method": {"name": "HSE06 supercell at one k-point, with the atoms held where r²SCAN left them after a search in PBEsol, and corrected for its size", "program": "VASP 6.6.1, with our DFT code for the band gap and the permittivities, and pydefect 0.10.1 for the correction"}, "notes": ["Charges from +1 to −1 were calculated, in a supercell of 80 atoms whose images lie 9.5 Å apart. There, at one mean-value k-point, away from Γ, VASP relaxed twelve defect structures with PBEsol, and then, with r²SCAN, the best at each charge that the defect held. A relaxation stops, often at its first step in the second functional, once it is predicted to gain under 4 meV more in the first or 8 meV in the second, and that gain is counted. One that runs out of steps may have up to 50 meV left. The size correction (after Kumagai and Oba) uses a static permittivity of 13 to 22 by axis.", "Each charge's spin was chosen at a k-point that splits degenerate levels, and in PBEsol unless another came close there, so a higher one may be the true one. Only the nearest neighbours are listed, so longer bonds may be left out.", "The remaining notes are on the crystal's structure and ground state.", "Where empty 5f levels set the gap, that in r²SCAN can be far narrower than a hybrid functional's, and we haven't tested it against measurement.", "With spin–orbit coupling a gap in r²SCAN is usually too narrow, so it needn't be nearer the real one than the gap without."], "caution": "Some of these results are doubtful; see the notes after them.", "structure": {"cell": {"a": 6.689, "c": 4.44}, "sites": [["Li", "8h", 0.1854, 0.4191, 0], ["U", "2a", 0, 0, 0], ["O", "2b", 0, 0, 0.5], ["O", "8h", 0.0868, 0.7112, 0]], "relaxed_in": "r²SCAN", "starting_structure": "a calculated one from the Materials Project"}, "values": {"host_band_gap_eV": 4.03, "stable_charges": null, "transition_levels": [{"charges": "+1/0", "above_valence_band_eV": 2.85, "below_conduction_band_eV": 1.18}, {"charges": "0/-1", "above_valence_band_eV": null, "below_conduction_band_eV": null}]}, "ground_state": {"method": "r²SCAN", "program": "our DFT code", "energy_above_hull_meV_per_atom": 0, "magnetic_order": "none"}, "notes_on_the_results": {"notes": ["VASP then ran HSE06 on three of the defect's structures and on the perfect cell, with the atoms held. Those are the states that were stable in r²SCAN or might become so, and the hybrid hasn't tested any other charge. The valence-band top is the perfect cell's highest level, moved by r²SCAN's step from its k-point to the true top, and the gap of 4.0 eV is HSE06's by our DFT code. These values leave out spin–orbit coupling, which narrows the ground state's gap by 0.42 eV.", "The study in r²SCAN has these doubts. At a charge of −1, but for the move of the conduction-band bottom to HSE06's, electrons are bound hardly more deeply than in the perfect crystal, if at all, and may lie on the host. So that charge isn't counted. Whether a charge more negative than 0 is stable isn't known, since that turns on an energy that this method can't give. The hybrid ran only on its structures, so a level beside a charge of −1 isn't settled here either.", "As the Fermi level rises through the gap, the defect's charge seems to go from +1 to 0, then −1. (+1/0) lies 2.85 eV above the valence-band top and 1.18 eV below the conduction-band bottom. (0/−1) isn't settled, and came out 3.24 eV above the valence-band top and 0.80 eV below the conduction-band bottom.", "Counting from the valence-band top, the study from r²SCAN's energies, in the same gap, has (+1/0) at 2.82 eV; (0/−1) at 3.07 eV. Not all of that study's levels are settled.", "At a charge of +1, it has 6 O at 2.05 to 2.25 Å, where Li had 6 O at 2.02 to 2.33 Å. At a charge of 0, with one unpaired electron and 89% of the atoms' spin on one U, it has 6 O at 2.03 to 2.20 Å, where Li had 6 O at 2.02 to 2.33 Å. At a charge of −1, with two unpaired electrons and 89% of the atoms' spin on two U, it has 6 O at 2.04 to 2.21 Å, where Li had 6 O at 2.02 to 2.33 Å.", "At a charge of −1, HSE06 leaves a force of 1.5 eV/Å, net of any in the perfect cell, on an atom, so that state might gain up to some tenths of an eV by relaxing.", "Much of the conduction-band bottom lies on U, whose 5f levels r²SCAN misplaces, so the defect's levels are less sure than usual.", "HSE06 often makes so wide a gap too narrow, by a few tenths of an eV or, in the widest, by over 2 eV, so levels may lie further from one edge or both than is given, and one just inside the true gap may be missed.", "The remaining notes are on the crystal's structure and ground state.", "Learned potentials relaxed some other structures of this formula and put them higher, and DFT didn't calculate them, so one may still be lower."], "on_the_method": {"known_error": "Twenty donors' levels were 0.13 eV from measured ones on average, but the eight deeper than 0.1 eV were 0.3 off and the worst 1.2."}}, "run_times": {"this_property": ["Our DFT code, r²SCAN single point (10 atoms, 96 k-points): 4 s on 4 vCPUs (AMD EPYC).", "Our DFT code, HSE06 single point with band energies (10 atoms, 5×5×5 k-mesh, bands at 5 k-points): 42 s on 16 vCPUs (AMD EPYC).", "Our DFT code, r²SCAN single point with band energies (10 atoms, 7×7×7 k-mesh, bands at 4 k-points): 9 s on 4 vCPUs (AMD EPYC).", "Our DFT code, r²SCAN DFPT Γ-point phonons, permittivity and Born charges with their ground state (10 atoms, 160 k-points, 640-point k-mesh for the field's response in a reduced basis, 1,024-point k-mesh for the sum of the electric susceptibility): 1.9 min on 16 vCPUs (AMD EPYC).", "pydefect, finite-size charge corrections, 14 runs: 2 to 3 s each on 4 vCPUs, summing to 32 s.", "Its runs, timed or not, include those on the perfect crystal, and the semilocal search for the defect's structures."]}}